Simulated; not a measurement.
{"formula": "ZrO2", "space_group": "Pca2_1", "property": "a dopant's or impurity's charge states, levels and formation energy", "of": {"defect": "Sn on Zr's site"}, "series": ["Guests on Zr's site in ZrO2 (Pca2_1)", "Sn on Zr's site in different crystals"], "results": {"r²SCAN": {"method": {"name": "r²SCAN supercell at one k-point, searched from several starting structures in PBEsol, corrected for its size, and set against HSE06's band edges, with the energies of the states that are stable or nearly so from a larger supercell of 192 atoms", "program": "VASP 6.6.1 for the supercells and the alignment of the band edges, and our DFT code for the host's permittivities, gap in HSE06 and competing phases, with our own scripts for the search, the relaxations and the size correction", "known_error": "As it's run here, against 16 measured levels of s and p elements on a site (12 in Si or Ge), this method was 0.09 eV off on average, or 7% of the gap (34% at worst), where guessing mid-gap is 31% off. That passed our mark. It gave no value for 2 more. The tests of the method as it's run here weren't blind: the calculation, and our rules for which values count, were refined after results on those cases had been seen, though nothing was fitted to them. Formation energies were checked only for 8 interstitial 3d metals in Si, and were 0.43 eV (16%) from measured ones on average, and mostly too low.", "formation_energies": "They are VASP's, all lowered by 0.08 eV, which is our DFT code's difference from it on single points at a charge of 0, each with its own elements. That is because VASP's PAW files here are lighter."}, "values": {"host_band_gap_in_HSE06_eV": 5.5, "stable_charges": [0, -2], "further_charges_may_be_stable": true, "transition_levels": [{"charges": "0/-2", "above_valence_band_eV": 4.35, "below_conduction_band_eV": 1.15}], "formation_energy_with_fermi_level_at_valence_band_top_eV": {"0": 0.53, "-1": 5.11, "-2": 9.23}, "formation_energy_with_fermi_level_in_mid_gap_eV": 0.53, "growth_for_these_energies": {"favours_the_defect": "most", "chemical_potentials_from_elements_at_0_K_eV": {"Sn": 0.0, "Zr": -5.58}, "in_equilibrium_with": ["solid SnO₂ from the Materials Project"]}, "capture_of_a_carrier": {"charge_before": -2, "captures": "hole", "zero_phonon_line_eV": 4.12, "relaxation_energy_eV": 1.06, "mean_phonon_energy_meV": 61, "huang_rhys_factor": 17.3, "classical_barrier_to_nonradiative_capture_eV": 2.22, "emission_peak_if_radiative_eV": 3.06, "emission_width_at_300_K_eV": 0.66}}, "bader_charges": {"method": "Bader's partition of r²SCAN's density in our DFT code, on VASP's structures and spins, in units of e. They are usually much smaller than formal charges.", "by_the_cell's_charge": {"+2": {"guest": 2.61, "atom_that_it_replaces": 2.69, "nearest_neighbours": [{"element": "O", "count": 7, "mean_charge": -1.16, "in_the_perfect_crystal": -1.35}]}, "0": {"guest": 2.6, "atom_that_it_replaces": 2.69, "nearest_neighbours": [{"element": "O", "count": 7, "mean_charge": -1.34, "in_the_perfect_crystal": -1.35}]}, "−2": {"guest": 1.56, "atom_that_it_replaces": 2.69, "nearest_neighbours": [{"element": "O", "count": 7, "mean_charge": -1.33, "in_the_perfect_crystal": -1.35}]}}}, "second_code": {"method": "Our DFT code repeated the stable states in r²SCAN as single points on VASP's structures and spins, with its own PAW files and its own energies of the elements. It then searched each for a lower electronic state, with the spin free and the atoms held. The structures, the band edges, any change in a larger supercell and any hydrogen-like estimate are taken from the first calculation, so those aren't checked. For a localised carrier only the closed shell at its structure was repeated, since its energy is taken from that.", "levels_above_valence_band": {"(0/−2)": {"VASP_eV": 4.35, "dft_eV": 4.36, "difference_as_percent_of_the_gap": 0.2}}, "formation_energy_from_the_elements_in_mid_gap": {"VASP_eV": 6.19, "dft_eV": 6.11, "difference_as_percent": -1.3}, "search_by_charge": {"+2": "It found no state more than 0.05 eV lower.", "0": "It found no state more than 0.05 eV lower.", "−2": "It found no state more than 0.05 eV lower."}}, "g0w0": {"method": "Our DFT code ran G₀W₀ from r²SCAN, without spin–orbit coupling, on the host's own cell, with a k-mesh of 3×3×3, and on the defect's closed shells, with the supercell's 96 sites and one k-point. A closed shell's quasiparticle gives the level with the atoms held, and our own code corrects that for the cell's size, taking its charge as a point. VASP's energy of the relaxation that follows is added where an electron leaves, and subtracted where one arrives. A level that takes several electrons at once is the mean of its steps. These levels weren't converged in the cell's size or checked against measurements, and a d or f level can depend strongly on the functional from which G₀W₀ starts.", "host's_gap_eV": 5.74, "levels": {"(0/−2)": {"r²SCAN's_level_as_percent_of_HSE06's_gap": 79, "G₀W₀'s_level_above_its_valence_band_eV": 4.42, "as_percent_of_its_gap": 77, "steps": [{"from_charge": 0, "to_charge": -1, "G₀W₀'s_level_with_the_atoms_held_eV": 5.54, "r²SCAN's_relaxation_energy_eV": 0.7, "change_in_a_larger_supercell_eV": -0.02}, {"from_charge": -2, "to_charge": -1, "G₀W₀'s_level_with_the_atoms_held_eV": 3.0, "r²SCAN's_relaxation_energy_eV": 1.06, "change_in_a_larger_supercell_eV": -0.03}]}}}}, "HSE06": {"method": {"name": "HSE06 supercell at one k-point, with the atoms relaxed from where r²SCAN left them after a search in PBEsol, and corrected for its size, with r²SCAN's changes of energy in a larger supercell of 192 atoms", "program": "Our DFT code, after the semilocal runs in VASP 6.6.1, with our own scripts for the search, the relaxations and the size correction", "known_error": "As it's run here, against 18 measured levels of s and p elements on a site (13 in Si or Ge), this method was 0.08 eV off on average, or 9% of the gap (36% at worst), and mostly too high, where guessing mid-gap is 32% off. That passed our mark. The tests of the method as it's run here weren't blind: the calculation, and our rules for which values count, were refined after results on those cases had been seen, though nothing was fitted to them."}, "values": {"host_band_gap_eV": 5.53, "stable_charges": [0, -2], "further_charges_may_be_stable": true, "transition_levels": [{"charges": "0/-2", "above_valence_band_eV": 4.33, "below_conduction_band_eV": 1.2}]}}, "DD-RSH-CAM": {"method": {"name": "DD-RSH-CAM supercell at one k-point, with the atoms relaxed from where r²SCAN left them after a search in PBEsol, and corrected for its size, with r²SCAN's changes of energy in a larger supercell of 192 atoms", "program": "Our DFT code, after the semilocal runs in VASP 6.6.1, with our own scripts for the search, the relaxations and the size correction", "known_error": "As it's run here, against 16 measured levels of s and p elements on a site (13 in Si or Ge), this method was 0.10 eV off on average, or 10% of the gap (42% at worst), and mostly too high, where guessing mid-gap is 31% off. That passed our mark. It gave no value for 2 more. The tests of the method as it's run here weren't blind: the calculation, and our rules for which values count, were refined after results on those cases had been seen, though nothing was fitted to them."}, "values": {"host_band_gap_eV": 6.48, "stable_charges": [0, -2], "further_charges_may_be_stable": true, "transition_levels": [{"charges": "0/-2", "above_valence_band_eV": 4.99, "below_conduction_band_eV": 1.49}]}}}, "agreement": "The functionals r²SCAN, HSE06 and DD-RSH-CAM agree that this defect can turn negative (an acceptor level), and that it is stable at a charge of 0 and −2. A level counts here however deep it is, and needn't dope the crystal. Further charges may be stable in each. The one level that can be compared is (0/−2): r²SCAN, HSE06 and DD-RSH-CAM put it 79%, 78% and 77% of the way up their gaps, and differ by 2% of the gap. These results aren't independent: the hybrids start from r²SCAN's structures and spins, or from each other's, and try no other charge, and r²SCAN takes HSE06's band edges.", "formation_energy_from_the_elements_in_mid_gap": {"about": "The guest comes from its element at 0 K, and any atom that it replaces returns to its own, so no compound limits their chemical potentials. The Fermi level is in the middle of HSE06's gap, and each method has its own lowest charge there. The elements have r²SCAN's structures and magnetic orders in each method, but for weak moments and moves worth under 0.05 eV, and any change that r²SCAN found in a larger supercell is added in each. Unless it's noted otherwise, the r²SCAN and rev-vdW-DF2 values are VASP's, shifted by our DFT code's difference from it on single points in r²SCAN. The HSE06 value comes from the same code and supercells as its levels, with no dispersion forces. The rev-vdW-DF2 value comes from single points in VASP on r²SCAN's structures and spins, at each charge within 0.5 eV of the lowest in r²SCAN. HSE06's and rev-vdW-DF2's formation energies haven't been checked against measurements. HSE06's value rests on elemental Zr, and a hybrid is poorly suited to a metal with partly filled d bands.", "r²SCAN": {"program": "VASP, shifted towards our DFT code", "charge": 0, "energy_eV": 6.11}, "HSE06": {"program": "our DFT code", "charge": 0, "energy_eV": 6.24, "by_charge_with_fermi_level_at_valence_band_top_eV": {"0": 6.24, "−2": 14.89}}, "rev-vdW-DF2": {"program": "VASP, shifted towards our DFT code", "charge": 0, "energy_eV": 5.92}, "agreement": {"on_the_sign": "they agree", "spread_eV": 0.32, "spread_as_percent_of_the_mean_size": 5}}, "explaining_quantities": {"about": "These are for the first supercell, and the charges that came out stable, except those whose energy is only an estimate. Each functional relaxes from the last one's structure, and stops once it's predicted to gain under 8 meV more (16 in r²SCAN, after its first step), so distances may be a few hundredths of an Å off its own minimum, or still the last one's. One k-point can split bonds that should be equal, by as much as 6% for a soft centre in a narrow gap, and so a splitting of that size doesn't show a real distortion. A guest's move off its site may be false too. Orbitals are Kohn–Sham ones at the supercell's one k-point, which misses the band edges, and count from that functional's own valence-band top with no correction for the cell's charge, so they aren't transition levels. The nearest atoms needn't all be bonded.", "host_band_edges_on_r²SCAN's_structure_with_the_mean_potentials_aligned": {"r²SCAN": {"valence_band_top_eV": 0.0, "conduction_band_bottom_eV": 4.39}, "HSE06": {"valence_band_top_eV": -0.73, "conduction_band_bottom_eV": 4.77}}, "host_static_permittivity_in_r²SCAN_principal_values": [21.9, 27.6, 28.1], "r²SCAN": {"moments_and_shares": "within VASP's atomic spheres", "nearest_atoms_of_the_replaced_atom_Å": {"O": [2.04, 2.13, 2.14, 2.16, 2.16, 2.26, 2.26]}, "by_charge": {"+2": {"is_settled": false, "nearest_atoms_Å": {"O": [1.98, 2.03, 2.08, 2.08, 2.12, 2.18, 2.41]}, "guest_off_its_site_Å": 0.32, "largest_move_of_a_host_atom_Å": 0.98, "the_cell's_moment_μB": 0, "highest_filled_orbital": {"eV": -0.09, "percent_on_the_guest": 0}, "lowest_empty_orbital": {"eV": 3.2, "percent_on_the_guest": 1}}, "+1": {"is_settled": false, "nearest_atoms_Å": {"O": [2.06, 2.07, 2.1, 2.11, 2.12, 2.15, 2.36]}, "guest_off_its_site_Å": 0.14, "largest_move_of_a_host_atom_Å": 0.15, "percent_of_the_trapped_carrier_on_the_guest": 0}, "0": {"nearest_atoms_Å": {"O": [2.03, 2.08, 2.11, 2.13, 2.13, 2.22, 2.38]}, "guest_off_its_site_Å": 0.07, "largest_move_of_a_host_atom_Å": 0.06, "the_cell's_moment_μB": 0, "highest_filled_orbital": {"eV": -0.1, "percent_on_the_guest": 0}, "lowest_empty_orbital": {"eV": 4.23, "percent_on_the_guest": 23}}, "-2": {"no_atom_moved_in_this_functional": true, "nearest_atoms_Å": {"O": [2.2, 2.33, 2.33, 2.34, 2.46, 2.52, 2.55]}, "guest_off_its_site_Å": 0.12, "largest_move_of_a_host_atom_Å": 0.27, "the_cell's_moment_μB": 0, "highest_filled_orbital": {"eV": 2.7, "percent_on_the_guest": 43}, "lowest_empty_orbital": {"eV": 4.46, "percent_on_the_guest": 0}}}}, "HSE06": {"moments_and_shares": "Hirshfeld's and Voronoi's, in our DFT code", "nearest_atoms_of_the_replaced_atom_Å": {"O": [2.04, 2.13, 2.13, 2.15, 2.16, 2.26, 2.29]}, "by_charge": {"+2": {"is_settled": false, "nearest_atoms_Å": {"O": [1.97, 2.02, 2.06, 2.08, 2.11, 2.19, 2.47]}, "guest_off_its_site_Å": 0.33, "largest_move_of_a_host_atom_Å": 1.07, "the_cell's_moment_μB": 0, "highest_filled_orbital": {"eV": -0.09, "percent_on_the_guest": 0}, "lowest_empty_orbital": {"eV": 5.13, "percent_on_the_guest": 11}}, "0": {"nearest_atoms_Å": {"O": [2.02, 2.07, 2.1, 2.11, 2.13, 2.22, 2.46]}, "guest_off_its_site_Å": 0.08, "largest_move_of_a_host_atom_Å": 0.09, "the_cell's_moment_μB": 0, "highest_filled_orbital": {"eV": -0.1, "percent_on_the_guest": 0}, "lowest_empty_orbital": {"eV": 5.35, "percent_on_the_guest": 19}}, "-2": {"nearest_atoms_Å": {"O": [2.19, 2.31, 2.35, 2.35, 2.48, 2.57, 2.61]}, "guest_off_its_site_Å": 0.15, "largest_move_of_a_host_atom_Å": 0.31, "the_cell's_moment_μB": 0, "highest_filled_orbital": {"eV": 2.92, "percent_on_the_guest": 37}, "lowest_empty_orbital": {"eV": 5.6, "percent_on_the_guest": 0}}}}, "DD-RSH-CAM": {"moments_and_shares": "Hirshfeld's and Voronoi's, in our DFT code", "nearest_atoms_of_the_replaced_atom_Å": {"O": [2.04, 2.12, 2.12, 2.13, 2.17, 2.26, 2.32]}, "by_charge": {"+2": {"is_settled": false, "nearest_atoms_Å": {"O": [1.97, 2.02, 2.05, 2.07, 2.09, 2.22, 2.49]}, "guest_off_its_site_Å": 0.33, "largest_move_of_a_host_atom_Å": 1.1, "the_cell's_moment_μB": 0, "highest_filled_orbital": {"eV": -0.08, "percent_on_the_guest": 0}, "lowest_empty_orbital": {"eV": 6.11, "percent_on_the_guest": 13}}, "0": {"nearest_atoms_Å": {"O": [2.01, 2.06, 2.06, 2.08, 2.12, 2.21, 2.6]}, "guest_off_its_site_Å": 0.12, "largest_move_of_a_host_atom_Å": 0.16, "the_cell's_moment_μB": 0, "highest_filled_orbital": {"eV": -0.11, "percent_on_the_guest": 0}, "lowest_empty_orbital": {"eV": 6.41, "percent_on_the_guest": 16}}, "-2": {"nearest_atoms_Å": {"O": [2.18, 2.26, 2.35, 2.36, 2.48, 2.59, 2.66]}, "guest_off_its_site_Å": 0.16, "largest_move_of_a_host_atom_Å": 0.33, "the_cell's_moment_μB": 0, "highest_filled_orbital": {"eV": 3.25, "percent_on_the_guest": 40}, "lowest_empty_orbital": {"eV": 6.54, "percent_on_the_guest": 0}}}}}, "structure": {"host": {"relaxed_in": "r²SCAN", "relaxed_by": "our DFT code", "cell": {"a": 5.286, "b": 5.072, "c": 5.097}, "sites": [["Zr", "4a", 0.0306, 0.2335, 0], ["O", "4a", 0.1342, 0.4323, 0.3583], ["O", "4a", 0.2294, 0.9637, 0.7512]], "starting_structure": "a calculated one from the Materials Project"}, "defect_in_r²SCAN": {"supercell_vectors_Å": [[10.572, 0.0, 0.0], [5.286, -10.144, 0.0], [5.286, 0.0, -10.195]], "the_16_nearest_atoms_from_the_guest_by_charge_Å": {"+2, not settled": [["O", -1.38, -0.8, 1.17], ["O", 0.11, 1.76, -0.99], ["O", 1.11, -1.04, -1.42], ["O", 1.3, -1.16, 1.13], ["O", 0.58, 1.21, 1.64], ["O", -1.55, -0.66, -1.38], ["O", 1.61, 1.49, -1.01], ["O", -1.99, 1.9, 1.5], ["O", -0.81, -3.03, -0.86], ["Zr", -0.3, -2.16, 2.46], ["Zr", 2.37, 0.28, 2.39], ["Zr", -2.65, -2.11, -0.16], ["Zr", -0.29, -2.09, -2.72], ["Zr", 2.72, -2.11, -0.18], ["Zr", 2.37, 0.24, -2.8], ["Zr", -0.29, 2.95, 2.36]], "+1, not settled": [["O", -1.43, -0.91, 1.17], ["O", -0.97, 1.64, -0.8], ["O", 0.97, -1.3, -1.34], ["O", 0.46, 1.1, 1.74], ["O", 1.63, 1.09, -0.79], ["O", 1.21, -1.3, 1.21], ["O", -1.67, -0.94, -1.37], ["O", -2.18, 1.81, 1.77], ["Zr", 2.27, 0.08, 2.49], ["Zr", -0.39, -2.3, 2.48], ["Zr", 2.23, 0.07, -2.64], ["Zr", 2.59, -2.31, -0.09], ["Zr", -0.4, -2.28, -2.64], ["O", -0.95, -3.3, -0.81], ["Zr", -2.72, -2.29, -0.1], ["O", 0.48, 1.1, -3.38]], "0": [["O", -0.92, 1.64, -0.76], ["O", -1.39, -0.99, 1.18], ["O", 0.51, 1.0, 1.79], ["O", 1.72, 0.99, -0.77], ["O", 0.98, -1.37, -1.3], ["O", 1.23, -1.38, 1.23], ["O", -1.66, -1.05, -1.34], ["O", -2.14, 1.69, 1.79], ["Zr", 2.3, -0.01, 2.51], ["Zr", 2.27, -0.02, -2.6], ["Zr", -0.35, -2.39, 2.49], ["O", 0.51, 0.98, -3.34], ["Zr", 2.61, -2.39, -0.05], ["Zr", -0.37, -2.38, -2.6], ["Zr", -2.69, -2.39, -0.07], ["O", -0.91, -3.41, -0.78]], "-2": [["O", -0.86, 1.85, -0.81], ["O", -1.48, -1.2, 1.33], ["O", 0.66, 0.94, 2.03], ["O", 1.94, 0.98, -0.86], ["O", 1.36, -1.56, 1.33], ["O", 1.27, -1.65, -1.43], ["O", -1.69, -1.27, -1.42], ["O", -2.03, 1.58, 1.76], ["Zr", 2.36, -0.11, 2.53], ["Zr", 2.35, -0.12, -2.59], ["O", 0.59, 0.92, -3.33], ["Zr", -0.28, -2.46, 2.5], ["Zr", -0.28, -2.44, -2.57], ["Zr", -2.63, -2.48, -0.03], ["O", -3.43, 0.89, -0.75], ["Zr", 2.68, -2.44, -0.06]]}}}, "notes": {"on all the methods": ["Charges from +2 to −2 were calculated, in a supercell of 96 atoms whose images lie 10.6 Å apart. There, at one mean-value k-point, away from Γ, VASP relaxed 71 defect structures with PBEsol, and then, with r²SCAN, the best at each charge that the defect held. A relaxation stops, often at its first step in the second functional, once it is predicted to gain under 4 meV more in the first or 8 meV in the second (16 after its first step), and that gain is counted. One that runs out of steps may have up to 50 meV left. The size correction (after Kumagai and Oba) uses a static permittivity of 22 to 28 by axis. Of the structures in PBEsol, 24 began from random distortions, at charges of +2, 0, −1 and −2, and eleven of these came to no usable end. Where PBEsol left other forms near the best there, the lowest few were relaxed in r²SCAN too. Last, two in PBEsol began from the best structure of a nearby charge. That stage found no clearly lower state that is counted.", "An electron that might trap itself beside it wasn't sought.", "This Sn has no valence electron left to give once the defect's charge is 0, so at +2 the further holes are on the host's atoms.", "Only the nearest neighbours are listed, so longer bonds may be left out.", "Every value leaves out spin–orbit coupling, which in r²SCAN hardly changes the host's gap.", "The host was relaxed with its symmetry kept. On a coarser k-mesh that both codes took, VASP's gap with the supercell's PAW files differs from our DFT code's in HSE06 by +0.004 eV (+0.1%), and in DD-RSH-CAM by +0.013 eV (+0.2%).", "DD-RSH-CAM's share of exact exchange comes from the electronic permittivity in r²SCAN, and wasn't made self-consistent. Fitted to the screening in the random-phase approximation on r²SCAN's bands, its inverse range is 1.49 Å⁻¹.", "The search can still miss a lower structure. In 91 settled defects of a random sample, twelve further random starting structures at each charge that they held lowered the least energy at some Fermi level by over 0.1 eV in 11, in r²SCAN's first supercell. The median of those falls was 0.4 eV (17% of the gap), and the largest 1.9 eV. Counting unstable charges too, 27 of 424 states fell by over 0.1 eV. This record's values include no such further random structures.", "To scale any error here, 0.1 eV is 1.8% of this crystal's gap in HSE06. The tests and other runs of ours that the methods' notes cite mostly used earlier builds of the programs."], "on r²SCAN": ["Aligned by the mean electrostatic potential, HSE06's valence-band top lies 0.73 eV below r²SCAN's, and its conduction-band bottom 0.38 eV above r²SCAN's, whose gap is 4.39 eV with the supercell's settings. Unless it is said below, a deep level stays put while those edges move, so its depth changes by that edge's shift.", "With r²SCAN, VASP also relaxed the states that are stable or nearly so in a larger supercell, of 192 atoms whose images lie 14.4 Å apart, and corrected them likewise. That changed their energies by 0.00 eV at +2, +0.01 eV at +1 with the hole trapped, 0.00 eV at 0, −0.02 eV at −1 and −0.05 eV at −2. The results include those changes, while the structures and the relaxation that follows a capture are the first cell's. Any other charge takes the change of the nearest one that was repeated without a trapped carrier. Counting from the valence-band top, the first cell alone gave (+2/+1) at 0.42 eV; (+1/0) at 0.59 eV; (0/−2) at 4.38 eV. Not all of that is settled.", "The level (0/−2) takes more than one electron at once (negative U), and there the charge −1 lies 0.23 eV higher.", "At a charge of 0, it has 7 O at 2.03 to 2.38 Å, where Zr had 7 O at 2.04 to 2.27 Å. At a charge of +2, it has 7 O at 1.98 to 2.41 Å, where Zr had 7 O at 2.04 to 2.27 Å, and lies 0.3 Å off the site, and one O atom has moved 1.0 Å off its site, and two O have formed a bond of 1.53 Å. At a charge of −2, it has 7 O at 2.20 to 2.55 Å, where Zr had 7 O at 2.04 to 2.27 Å. At a charge of +1 the defect has the localised hole. 66% of its orbital is on one O, with 19% in all on two more O nearby. The first O's bond to Sn, of 2.03 Å, lengthens by 0.04 Å, and its 2 bonds to Zr, of 2.17 Å, lengthen by 0.14 Å.", "At a charge of −2 the defect can capture a hole from the valence-band top, which frees 4.12 eV. The atoms then move, by 1.8 amu^½ Å in mass-weighted distance, and give 1.06 eV to phonons, so the emission peaks at 3.06 eV. Of that relaxation, 0.30 eV is the correction for the cell's size, mostly for the ions' polarisation beyond it. The motion and its forces are only those within the cell. By the forces that set off that motion, the phonons' mean energy is 61 meV, and so the Huang–Rhys factor is 17. That makes the band 0.60 eV wide at half its height in the cold, and 0.66 eV at 300 K. The two states' parabolas cross 2.2 eV up, which is the classical barrier to capture without light. Any error in HSE06's gap passes into these energies. This capture is at the level (−1/−2), 4.12 eV above the valence-band top and 1.38 eV below the conduction-band bottom. That isn't among the levels above, since the state at a charge of −1 misses being stable by 0.23 eV where it comes nearest. In that state, with one unpaired electron and 43% of the atoms' spin on one Sn, it has 7 O at 2.11 to 2.47 Å, where Zr had 7 O at 2.04 to 2.27 Å. Stiff modes rule the phonons' mean energy, so the Huang–Rhys factor is a lower bound. The hole is taken from its band's edge, though by this method it first traps itself in this crystal, by 0.52 eV, which would lower the zero-phonon line by as much. In our tests of an earlier version of this method in GaN, emission peaks were 0.15 to 0.9 eV too low, or 4 to 26% of its gap.", "At a charge of +2, some of the holes are in a bond between the host's own O atoms. In r²SCAN the lowest such bond that we found in the perfect crystal, calculated likewise, has its own level (+2/0) 0.56 eV above the valence-band top. The defect's state in r²SCAN lies 0.10 eV higher than it would with such holes in such bonds far away, so they are taken as the host's, and that method counts no charge from +2 up. A hole traps itself beside it by 0.58 eV, and in the perfect crystal by 0.52 eV, so the defect hardly binds it, and the energy and levels at a charge of +1 aren't counted. Whether a charge more positive than 0 is stable isn't known, since that turns on an energy that this method can't give.", "These numbers aren't settled, and are only for information. With the Fermi level at the valence-band top, the formation energy came out at −0.48 eV at a charge of +2 and −0.05 eV at +1. A localised carrier's energy is from an orbital of the distorted cell without it, and moves with its band edge from r²SCAN to HSE06. Counted from the valence-band top, the runs put the level (+2/+1) at 0.43 eV and the level (+1/0) at 0.58 eV.", "O₂ is taken as no richer than at 1000 K and 1 bar, and all else is at 0 K. With the Fermi level less than 0.88 eV below the conduction-band bottom its energy is below zero, so it would form until it had pushed the Fermi level back.", "HSE06 often makes so wide a gap too narrow, by a few tenths of an eV or, in the widest, by over 2 eV, so levels may lie further from one edge or both than is given, and one just inside the true gap may be missed. The edges' error also passes into the formation energies of charged states, and of those with a shallow or localised carrier.", "The chemical potentials rest on energies at 0 K in r²SCAN, by our DFT code, of the elements, the host and any competing phases, each relaxed within its symmetry and searched for lower magnetic states in small cells. Those phases were picked from lists of known and predicted crystals by earlier calculations and learned potentials' estimates, so one may have been missed. Unmeasured cells that seem to be only the host with a little of the guest weren't counted.", "The formation energy depends only on the difference between the two chemical potentials, and other pairs may give the same.", "Between the charges +2 and 0 this Sn's Bader charge changes by only 0.01 e, so the carriers that make that difference probably lie mostly on the host's atoms."], "on HSE06": ["Our DFT code then relaxed the perfect cell and five of the defect's structures in HSE06, on the same lattice. The perfect cell's atoms moved by up to 0.02 Å, which gained 0.05 eV, and the defect's structures were given the same moves beforehand. The valence-band top and the gap of 5.53 eV are HSE06's by our DFT code for the crystal's own cell, whose atoms were relaxed likewise, but on a k-mesh and with its symmetry kept. That widened the gap by 0.03 eV.", "The study in r²SCAN has these doubts. At a charge of +2, some of the holes are in a bond between the host's own O atoms. In r²SCAN the lowest such bond that we found in the perfect crystal, calculated likewise, has its own level (+2/0) 0.56 eV above the valence-band top. The defect's state in r²SCAN lies 0.10 eV higher than it would with such holes in such bonds far away, so they are taken as the host's, and that method counts no charge from +2 up. A hole traps itself beside it by 0.58 eV, and in the perfect crystal by 0.52 eV, so the defect hardly binds it, and the energy and levels at a charge of +1 aren't counted. Whether a charge more positive than 0 is stable isn't known, since that turns on an energy that this method can't give. The hybrid started only from its structures, so a level beside a charge of +1 isn't settled here either.", "At a charge of +2, some of the holes are in a bond between the host's own O atoms. In HSE06 the lowest such bond that we found in the perfect crystal, calculated likewise, has its own level (+2/0) 0.73 eV above the valence-band top. The defect's state in HSE06 lies 0.08 eV higher than it would with such holes in such bonds far away, so they are taken as the host's, and that method counts no charge from +2 up. Whether a charge more positive than 0 is stable isn't known.", "At each structure's end our DFT code searched for a lower electronic state, with the net spin free. The atoms were held in that search, so it can miss a state that is lower only once they have moved. For the states that count it found none more than 0.03 eV lower.", "With r²SCAN, VASP also relaxed the states that are stable or nearly so in a larger supercell, of 192 atoms whose images lie 14.4 Å apart, and corrected them likewise. That changed their energies by 0.00 eV at +2, +0.01 eV at +1, 0.00 eV at 0, −0.02 eV at −1 and −0.05 eV at −2. HSE06 wasn't run in that cell, and its energies at those charges are given the same changes. Any other charge takes the change of the nearest one that was repeated without a trapped carrier. Where its own hole is spread and not trapped, that state takes the change of the one without it.", "As the Fermi level rises through the gap, the defect's charge seems to go from +2 to 0, then −2. (+2/0) isn't settled, and came out 0.69 eV above the valence-band top and 4.84 eV below the conduction-band bottom. It takes more than one electron at once (negative U), and there the charge +1 lies 0.32 eV higher. (0/−2) lies 4.33 eV above the valence-band top and 1.20 eV below the conduction-band bottom. It takes more than one electron at once (negative U), and there the charge −1 lies 0.29 eV higher.", "Counting from the valence-band top, the study from r²SCAN's energies, in HSE06's gap of 5.50 eV on r²SCAN's structure, has (+2/+1) at 0.43 eV; (+1/0) at 0.58 eV; (0/−2) at 4.35 eV. That study's energy at a charge of +1 isn't plain r²SCAN's, whose self-interaction tends to spread a carrier. The trapped hole's energy is taken from its orbital, as calculated in the same structure without that carrier. Not all of that study's levels are settled.", "At a charge of 0, it has 7 O at 2.02 to 2.46 Å, where Zr had 7 O at 2.04 to 2.29 Å. At a charge of +2, it has 6 O at 1.97 to 2.19 Å, where Zr had 7 O at 2.04 to 2.29 Å (of which 1 O is now 2.47 Å away), and lies 0.3 Å off the site, and one O atom has moved 1.1 Å off its site, and two O have formed a bond of 1.45 Å. At a charge of −2, it has 7 O at 2.19 to 2.61 Å, where Zr had 7 O at 2.04 to 2.29 Å.", "The defect's own relaxation in HSE06 gained 0.07 eV at +2, 0.02 eV at +1, 0.02 eV at 0, 0.03 eV at −1 and 0.03 eV at −2. With self-interaction taken out, the study in r²SCAN traps a hole 0.58 eV from the valence-band top, at a charge of +1. Methods can differ by half an eV or more on such a carrier, even on one structure.", "The following capture's numbers are only for information, and aren't settled, since one of its two states isn't counted as stable. At a charge of −2 the defect can capture a hole from the valence-band top, which frees 4.03 eV. The atoms then move, by 2.0 amu^½ Å in mass-weighted distance, and give 1.20 eV to phonons, so the emission peaks at 2.83 eV. Of that relaxation, 0.30 eV is the correction for the cell's size, mostly for the ions' polarisation beyond it. The motion and its forces are only those within the cell. By the forces that set off that motion, the phonons' mean energy is 62 meV, and so the Huang–Rhys factor is 19. That makes the band 0.64 eV wide at half its height in the cold, and 0.70 eV at 300 K. The two states' parabolas cross 1.7 eV up, which is the classical barrier to capture without light. Any error in HSE06's gap passes into these energies. This capture is at the level (−1/−2), 4.03 eV above the valence-band top and 1.50 eV below the conduction-band bottom. That isn't among the levels above, since the state at a charge of −1 misses being stable by 0.29 eV where it comes nearest. In that state, with one unpaired electron and 39% of the atoms' spin on one Sn, it has 7 O at 2.11 to 2.56 Å, where Zr had 7 O at 2.04 to 2.29 Å.", "HSE06 often makes so wide a gap too narrow, by a few tenths of an eV or, in the widest, by over 2 eV, so levels may lie further from one edge or both than is given, and one just inside the true gap may be missed."], "on DD-RSH-CAM": ["Our DFT code then relaxed the perfect cell and five of the defect's structures in DD-RSH-CAM, on the same lattice. The perfect cell's atoms moved by up to 0.06 Å, which gained 0.20 eV, and the defect's structures were given the same moves beforehand. The valence-band top and the gap of 6.48 eV are DD-RSH-CAM's by our DFT code for the crystal's own cell, whose atoms were relaxed likewise, but on a k-mesh and with its symmetry kept. That widened the gap by 0.08 eV. DD-RSH-CAM's share of exact exchange falls from 100% at short range to 20% at long range, which is the inverse of the crystal's electronic permittivity, and is half way between at 0.3 Å. Where a band edge is made of d levels whose shell isn't full, DD-RSH-CAM's gap can be far too wide: by 1 to 3 eV in the monoxides from MnO to NiO (Liu et al., 2020, J. Phys.: Condens. Matter 32, 015502). In our tests it is 0.7 eV too wide in TiO₂, whose shell is empty, and in LiCoO₂, whose cobalt has no moment, it is 6.5 eV where HSE06 gives 4.2.", "The study in r²SCAN has these doubts. At a charge of +2, some of the holes are in a bond between the host's own O atoms. In r²SCAN the lowest such bond that we found in the perfect crystal, calculated likewise, has its own level (+2/0) 0.56 eV above the valence-band top. The defect's state in r²SCAN lies 0.10 eV higher than it would with such holes in such bonds far away, so they are taken as the host's, and that method counts no charge from +2 up. A hole traps itself beside it by 0.58 eV, and in the perfect crystal by 0.52 eV, so the defect hardly binds it, and the energy and levels at a charge of +1 aren't counted. Whether a charge more positive than 0 is stable isn't known, since that turns on an energy that this method can't give. The hybrid started only from its structures, so a level beside a charge of +1 isn't settled here either.", "At a charge of +2, some of the holes are in a bond between the host's own O atoms. In DD-RSH-CAM the lowest such bond that we found in the perfect crystal, calculated likewise, has its own level (+2/0) 1.41 eV above the valence-band top. The defect's state in DD-RSH-CAM lies 0.10 eV higher than it would with such holes in such bonds far away, so they are taken as the host's, and that method counts no charge from +2 up. Whether a charge more positive than 0 is stable isn't known.", "At each structure's end our DFT code searched for a lower electronic state, with the net spin free. The atoms were held in that search, so it can miss a state that is lower only once they have moved. For the states that count it found none more than 0.03 eV lower.", "With r²SCAN, VASP also relaxed the states that are stable or nearly so in a larger supercell, of 192 atoms whose images lie 14.4 Å apart, and corrected them likewise. That changed their energies by 0.00 eV at +2, +0.01 eV at +1, 0.00 eV at 0, −0.02 eV at −1 and −0.05 eV at −2. DD-RSH-CAM wasn't run in that cell, and its energies at those charges are given the same changes. Any other charge takes the change of the nearest one that was repeated without a trapped carrier. Where its own hole is spread and not trapped, that state takes the change of the one without it.", "As the Fermi level rises through the gap, the defect's charge seems to go from +2 to 0, then −2. (+2/0) isn't settled, and came out 1.36 eV above the valence-band top and 5.12 eV below the conduction-band bottom. It takes more than one electron at once (negative U), and there the charge +1 lies 0.20 eV higher. (0/−2) lies 4.99 eV above the valence-band top and 1.49 eV below the conduction-band bottom. It takes more than one electron at once (negative U), and there the charge −1 lies 0.34 eV higher.", "Counting from the valence-band top, the study from r²SCAN's energies, in HSE06's gap of 5.5 eV, has (+2/+1) at 0.43 eV; (+1/0) at 0.58 eV; (0/−2) at 4.35 eV. That puts (+2/+1) 5.07 eV, (+1/0) 4.92 eV and (0/−2) 1.15 eV below HSE06's conduction-band bottom. That study's energy at a charge of +1 isn't plain r²SCAN's, whose self-interaction tends to spread a carrier. The trapped hole's energy is taken from its orbital, as calculated in the same structure without that carrier. Not all of that study's levels are settled.", "At a charge of 0, it has 6 O at 2.01 to 2.21 Å, where Zr had 7 O at 2.03 to 2.33 Å (of which 1 O is now 2.60 Å away). At a charge of +2, it has 6 O at 1.97 to 2.22 Å, where Zr had 7 O at 2.03 to 2.33 Å (of which 1 O is now 2.49 Å away), and lies 0.3 Å off the site, and one O atom has moved 1.1 Å off its site, and two O have formed a bond of 1.44 Å. At a charge of −2, it has 6 O at 2.18 to 2.59 Å, where Zr had 7 O at 2.03 to 2.33 Å (of which 1 O is now 2.66 Å away).", "The defect's own relaxation in DD-RSH-CAM gained 0.12 eV at +2, 0.08 eV at +1, 0.05 eV at 0, 0.04 eV at −1 and 0.06 eV at −2. With self-interaction taken out, the study in r²SCAN traps a hole 0.58 eV from the valence-band top, at a charge of +1. Methods can differ by half an eV or more on such a carrier, even on one structure.", "The following capture's numbers are only for information, and aren't settled, since one of its two states isn't counted as stable. At a charge of −2 the defect can capture a hole from the valence-band top, which frees 4.64 eV. The atoms then move, by 2.0 amu^½ Å in mass-weighted distance, and give 1.20 eV to phonons, so the emission peaks at 3.44 eV. Of that relaxation, 0.30 eV is the correction for the cell's size, mostly for the ions' polarisation beyond it. The motion and its forces are only those within the cell. By the forces that set off that motion, the phonons' mean energy is 63 meV, and so the Huang–Rhys factor is 19. That makes the band 0.65 eV wide at half its height in the cold, and 0.71 eV at 300 K. The two states' parabolas cross 2.5 eV up, which is the classical barrier to capture without light. Any error in DD-RSH-CAM's gap passes into these energies. This capture is at the level (−1/−2), 4.64 eV above the valence-band top and 1.84 eV below the conduction-band bottom. That isn't among the levels above, since the state at a charge of −1 misses being stable by 0.34 eV where it comes nearest. In that state, with one unpaired electron and 39% of the atoms' spin on one Sn, it has 6 O at 2.11 to 2.37 Å, where Zr had 7 O at 2.03 to 2.33 Å (of which 1 O is now 2.61 Å away)."]}, "run_times": ["HSE06 single point, with a search for lower states, in our DFT code, 2 runs (96 atoms): 484 to 512 s each on 8 vCPUs (AMD EPYC).", "HSE06 relaxation, with a search for lower states, in our DFT code, 6 runs (96 atoms): 405 to 1,202 s each on 8 vCPUs (AMD EPYC, Intel Xeon).", "HSE06 band edges of the host in our DFT code (12 atoms): 16 s on 16 vCPUs (AMD EPYC).", "HSE06 relaxation of the host's own cell in our DFT code (12 atoms): 37 s on 8 vCPUs (AMD EPYC).", "HSE06 band edges of the host in our DFT code (12 atoms): 73 s on 8 vCPUs (Intel Xeon).", "DD-RSH-CAM single point, with a search for lower states, in our DFT code, 2 runs (96 atoms): 748 to 825 s each on 8 vCPUs (AMD EPYC).", "DD-RSH-CAM relaxation, with a search for lower states, in our DFT code, 6 runs (96 atoms): 855 to 2,898 s each on 8 vCPUs (AMD EPYC, Intel Xeon).", "DD-RSH-CAM band edges of the host in our DFT code (12 atoms): 26 s on 16 vCPUs (AMD EPYC).", "DD-RSH-CAM relaxation of the host's own cell in our DFT code (12 atoms): 79 s on 8 vCPUs (AMD EPYC).", "DD-RSH-CAM band edges of the host in our DFT code (12 atoms): 36 s on 8 vCPUs (AMD EPYC).", "HSE06 single point of a reference in our DFT code, 2 runs (2 atoms): 22 to 41 s each on 8 vCPUs (AMD EPYC).", "r²SCAN single point, with a search for lower states, in our DFT code, 5 runs (96 atoms): 55 to 133 s each on 8 vCPUs (AMD EPYC).", "r²SCAN single point of a reference in our DFT code, 2 runs (2 atoms): 3 to 8 s each on 8 vCPUs (AMD EPYC).", "G₀W₀ of the host in our DFT code (12 atoms): 18 s on 16 vCPUs (AMD EPYC).", "G₀W₀ of a doped supercell in our DFT code, 2 runs (96 atoms): 84 to 107 s each on 16 vCPUs (AMD EPYC, Intel Xeon)."]}